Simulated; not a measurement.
{"formula": "Y3NiAl3Ge2", "space_group": "P-62m", "property": "orbital make-up of the electronic states", "method": {"name": "r²SCAN, with Löwdin's projections of the states", "program": "our DFT code", "known_error": "In our tests on 61 crystals, our DFT code and VASP agreed within 0.05 eV on a centre and 1 point on a share nine times in ten, but another choice of orbitals often changes a share by 10 to 60% of itself, and typically moves a centre by 0.1 eV, or by 0.3 for an early metal's d and 0.7 for a metal's p."}, "notes": ["Our DFT code projects the states on free atoms' orbitals, made orthogonal by Löwdin's method, and our own script averages over energy, so counts and shares are approximate.", "A shell's centre is the mean energy of the middle 80% of its filled states, over all its element's atoms, and its marks are the means around their 10% and 90% points. Its count includes its share of the bonds, so a formally empty shell has one too.", "Energies are from the Fermi level, and states are counted down to −12 eV, or −17 for Y 4d, Al 3p, Ge 4s and Ge 4p. A shell may have gaps between its marks, so its centre is a mean and needn't be a level. Weight in a distant band can pull a mark far out, and the centre too.", "Densities of states are of both spins, and are converged to about 5%, except beside narrow peaks and in dips. Those at the Fermi level are averaged over about 0.1 eV, so beside a steep edge they take in its tail.", "The rest of the states lies in shells that aren't named, such as most elements' outer s, or in no orbital, as between the atoms. Most metals' empty p shells aren't projected on, so their neighbours' counts and shares take in part of that weight.", "The d shell of Y is wide enough to take in part of the neighbours' states, so its weight in the filled states and at the Fermi level can be too high."], "values": {"filled_shells": {"Y 4d": {"electrons_per_atom": 2.2, "centre_eV": -2.65, "lower_mark_eV": -7.1, "upper_mark_eV": -0.5}, "Ni 3d": {"electrons_per_atom": 8.9, "centre_eV": -2.35, "lower_mark_eV": -3.2, "upper_mark_eV": -1.5}, "Al 3p": {"electrons_per_atom": 2.2, "centre_eV": -3.47, "lower_mark_eV": -8.1, "upper_mark_eV": -1.0}, "Ge 4s": {"electrons_per_atom": 1.3, "centre_eV": -9.13, "lower_mark_eV": -10.2, "upper_mark_eV": -5.1}, "Ge 4p": {"electrons_per_atom": 3.0, "centre_eV": -3.0, "lower_mark_eV": -5.6, "upper_mark_eV": -1.4}}, "states_at_the_fermi_level_per_eV_per_atom": 0.46, "mean_states_per_eV_per_atom_in_ranges_from_the_fermi_level": {"−1.5 to 0 eV": 0.36, "−0.3 to 0 eV": 0.46, "0 to 0.3 eV": 0.5, "0 to 1.5 eV": 0.45}, "shares_at_the_fermi_level_percent": {"Y 4d": 42, "Al 3p": 19, "Ni 3d": 19, "Ge 4p": 9, "Ge 4s": 2, "the rest": 9}, "states_at_the_fermi_level_per_eV_per_atom_of_its_element": {"Y 4d": 0.59, "Ni 3d": 0.77, "Al 3p": 0.27, "Ge 4s": 0.036, "Ge 4p": 0.19}}, "structure": {"cell": {"a": 6.933, "c": 4.165}, "sites": [["Y", "3f", 0.4034, 0, 0], ["Ni", "1a", 0, 0, 0], ["Al", "3g", 0.7736, 0, 0.5], ["Ge", "2d", "1/3", "2/3", 0.5]], "relaxed_in": "r²SCAN", "starting_structure": "a measured one from the Crystallography Open Database"}, "ground_state": {"method": "r²SCAN", "program": "our DFT code", "energy_above_hull_meV_per_atom": 0, "magnetic_order": "none"}, "notes_on_the_results": {"notes": ["Within 1.5 eV of the Fermi level the density of states, per eV and atom and averaged over about 0.1 eV, is highest (0.93) at the upper end of that range. Within 1.5 eV of the Fermi level it is lowest (0.15) at −0.75 eV."]}, "run_times": {"this_property": ["Our DFT code, r²SCAN single point with density of states (9 atoms, 324 k-points, 1,936-point k-mesh for the density of states): 24 s on 16 vCPUs (AMD EPYC)."]}}